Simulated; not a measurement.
{"material": "amorphous SiO₂/largely crystalline HfO₂ with an oxide layer of W", "family": "dipole layers between amorphous silica and largely crystalline hafnia", "design": {"dopant": "W", "codopant": null, "share": 50}, "added_cations_1e14_per_cm2": {"W": 7.26}, "method": "Learned potentials made this structure. NEP89 quenched the two films, and PET-MAD relaxed them, and then, with every mass set to 25 u, melted the middle of the stack at 5000 K, held it at 3200 K for 4.5 ps, cooled it to 1400 K in 9 ps and then to 100 K, and relaxed it. r²SCAN at 500 eV (PAW, Γ point, dipole correction) then relaxed it for up to 12 steps, towards 0.12 eV/Å. Atoms tagged 0 stayed where the potentials put them, and those tagged 2 moved as one body. The undoped stacks' and crystalline oxides' values were calculated beforehand in the DFT code, with the same PAW files. A threshold shift is the vacuum step of a blank, which is the same stack with a layer of HfO₂, less this stack's.", "check_against_measurements": "This method missed its check: for six elements, differences between mean shifts were 0.32 V off, where 0.25 was allowed and predicting no change gives 0.44. That supports a large change's direction, and not its size. The other quantities are unchecked. No measured shift was compared for W.", "limits": "There is no silicon channel, gate metal or fixed charge, and the layer was put at the interface by hand. The potentials have no explicit long-range electrostatics. PET-MAD's energies favour large dipoles more than r²SCAN's do, so it probably exaggerates differences between layers. The slab's free faces can set its gap. The melt's height is fixed by an assumed volume for each oxide, which the added thickness mostly repeats.", "note": "This is one small glass. Its step scatters from glass to glass by 0.6 to 1.2 V, depending on the layer, so only the mean of many is a prediction. A state's shares are as the DFT code divides it among the atoms, and another division would give other shares.", "zero_of_the_shifts": "The blank only adds HfO₂ to HfO₂, which should shift nothing, yet its vacuum step lies 0.26 ± 0.05 V from that of the stack with no layer, for an unknown cause. So the zero of these shifts is unsure by about that much, and those from the blank were mostly more negative than the measured ones. This layer's mean shift is negative from the blank and positive from the stack with no layer, so the calculation doesn't show which way it moves a threshold.", "threshold_shift_of_all_cells_V": {"mean": -0.239, "standard_error": 0.08, "cells": 127, "mean_from_the_stack_with_no_layer": 0.022}, "r2SCAN": {"vacuum_step_hafnia_less_silica_eV": -0.916, "slab_gap_eV": 2.559, "highest_filled_state_shares": {"Si": 0.0, "O": 0.95, "Hf": 0.05, "W": 0.0}, "lowest_empty_state_shares": {"Si": 0.01, "O": 0.38, "Hf": 0.01, "W": 0.59}, "threshold_shift_V": -1.485, "largest_force_left_eV_per_angstrom": 0.064, "dopants": {"W": {"effective_coordination_number": 4.45, "oxygen_bond_angstrom": 1.83, "share_of_its_oxygens_on_Si": 0.19, "share_of_its_oxygens_on_Hf": 0.47}}, "Si_O_Si_bridges": 45, "oxygens_on_one_Si": 6, "O_O_bonds": 0}, "structure_from_the_learned_potentials": {"cell_angstrom": [10.5, 10.5, 31.0], "elements": "Si O O O O O Si Si Si O O Si O O O O Si O Si O O Si Si O O O Si O O Si O O Si Si O Si O Si O O Si Si Si O O O O O Si O O O O O O O O O Si O O O Si O Si O Si O O O Si O Hf Hf Hf O O O O O O O O O O O O Hf Hf Hf O O Hf Hf Hf O Hf Hf O Hf Hf O O O O O Hf O O O Hf Hf O Hf O O O Hf O Hf O O O O O O O O Hf O O O O O O Hf Hf Hf O Hf O O O O O O O W W O O O O O W O O W O O O O O W O O O O W O O O O W W O", "tags": "11100010111010010101100000010100011110001100100101010010101101101001010122221122211221111112112221212121112211112111221221111222221221212221112211111111111111111111111111111111", "positions_angstrom": [[9.18, 5.942, 11.351], [8.954, 5.16, 9.964], [4.691, 9.936, 10.401], [1.648, 9.165, 5.752], [3.771, 7.743, 5.374], [7.476, 1.032, 6.015], [2.877, 2.519, 12.322], [8.667, 5.42, 8.428], [6.421, 5.495, 11.749], [2.151, 1.088, 12.281], [6.182, 4.157, 10.835], [5.131, 8.196, 6.161], [0.084, 10.072, 12.736], [7.151, 5.95, 8.308], [3.136, 3.356, 7.318], [6.435, 6.974, 11.004], [9.757, 3.975, 6.406], [7.969, 5.384, 12.32], [4.71, 3.02, 7.29], [4.137, 2.598, 11.324], [1.73, 4.398, 9.508], [0.182, 9.459, 6.368], [2.316, 7.725, 6.071], [6.136, 0.165, 8.038], [9.752, 8.157, 6.031], [8.655, 4.036, 7.595], [6.038, 0.501, 6.478], [2.133, 9.402, 11.055], [9.465, 2.635, 5.601], [1.584, 4.863, 11.08], [4.958, 1.707, 6.352], [1.26, 6.576, 5.651], [10.224, 6.617, 6.216], [3.646, 8.848, 11.012], [3.376, 2.901, 13.855], [5.471, 2.759, 10.398], [7.606, 6.836, 19.849], [5.891, 5.716, 7.32], [1.317, 1.88, 8.619], [0.708, 3.971, 7.123], [6.09, 10.47, 9.679], [3.74, 6.46, 12.686], [0.189, 0.71, 8.778], [9.818, 6.382, 7.787], [6.738, 7.13, 14.516], [0.458, 9.828, 7.944], [9.933, 0.17, 5.652], [6.367, 1.391, 10.461], [9.016, 1.282, 6.369], [1.678, 3.52, 11.963], [6.062, 6.858, 6.146], [0.147, 0.473, 10.371], [9.345, 1.273, 7.989], [4.539, 5.926, 8.211], [3.6, 7.614, 10.001], [2.402, 7.455, 7.681], [8.94, 7.564, 11.224], [9.585, 5.311, 5.478], [1.125, 0.034, 11.596], [2.824, 5.788, 11.53], [4.741, 8.423, 7.732], [3.993, 8.065, 12.408], [0.122, 9.505, 14.242], [5.104, 2.772, 8.834], [7.448, 8.243, 11.244], [5.697, 9.625, 5.655], [1.774, 3.389, 8.188], [0.242, 5.628, 11.627], [5.662, 4.224, 6.72], [5.138, 5.624, 12.741], [3.788, 7.325, 8.488], [7.226, 9.37, 10.101], [4.421, 4.462, 25.186], [7.921, 9.714, 25.204], [6.171, 1.797, 24.089], [7.921, 0.682, 23.812], [2.773, 7.402, 22.027], [0.945, 1.132, 20.172], [6.173, 8.42, 25.573], [4.422, 3.209, 23.601], [7.925, 8.464, 23.619], [4.446, 7.637, 19.722], [3.95, 10.202, 20.431], [6.169, 5.609, 25.618], [6.168, 0.363, 25.625], [1.737, 5.025, 16.162], [6.144, 1.859, 21.964], [0.947, 6.797, 21.419], [4.465, 8.583, 21.541], [5.63, 5.897, 20.182], [6.008, 7.137, 21.905], [4.421, 0.681, 23.804], [7.904, 8.323, 21.365], [8.981, 4.352, 18.292], [4.421, 9.716, 25.201], [0.921, 0.683, 23.805], [0.921, 4.463, 25.191], [4.588, 3.215, 21.459], [4.423, 8.461, 23.617], [6.154, 0.51, 20.078], [7.92, 4.462, 25.189], [9.551, 7.069, 21.986], [2.671, 0.366, 25.622], [4.056, 4.979, 20.903], [6.275, 9.644, 21.59], [7.793, 1.492, 19.988], [2.673, 7.052, 24.098], [9.668, 3.17, 25.564], [5.99, 0.382, 17.946], [6.52, 4.255, 20.978], [0.836, 2.973, 21.274], [0.116, 9.903, 19.456], [9.674, 8.422, 25.574], [7.956, 2.862, 21.369], [4.724, 2.086, 19.759], [7.279, 9.159, 19.296], [7.922, 5.937, 23.806], [9.67, 1.8, 24.093], [1.306, 8.414, 14.311], [9.673, 7.053, 24.099], [2.673, 5.61, 25.619], [7.427, 8.509, 16.607], [2.015, 9.959, 18.556], [9.718, 2.098, 22.056], [2.73, 2.262, 21.736], [2.672, 3.17, 25.557], [0.916, 3.21, 23.607], [9.672, 0.365, 25.626], [2.671, 1.799, 24.087], [7.921, 3.21, 23.604], [8.268, 6.104, 17.57], [9.671, 5.61, 25.619], [0.923, 5.935, 23.805], [3.493, 1.138, 17.421], [0.922, 8.46, 23.617], [2.875, 1.142, 19.434], [0.921, 9.717, 25.2], [6.172, 7.052, 24.097], [6.17, 3.168, 25.558], [2.815, 8.098, 18.516], [1.128, 4.909, 21.149], [1.217, 7.999, 19.841], [4.422, 5.935, 23.8], [2.671, 8.422, 25.571], [9.701, 8.399, 18.211], [4.211, 8.996, 17.149], [10.36, 6.319, 14.932], [5.736, 3.868, 16.956], [8.044, 7.849, 18.168], [5.979, 9.938, 15.123], [7.361, 3.324, 17.606], [9.829, 0.543, 17.873], [0.435, 0.12, 15.357], [3.685, 3.684, 16.864], [3.311, 2.268, 15.598], [7.214, 8.985, 12.703], [10.269, 3.22, 17.251], [1.826, 4.66, 17.959], [5.322, 2.139, 16.019], [6.078, 4.795, 15.593], [0.309, 5.415, 18.492], [5.507, 5.122, 18.282], [9.405, 9.524, 20.93], [1.483, 6.751, 15.227], [2.927, 6.297, 14.09], [1.547, 2.255, 15.857], [8.761, 1.693, 15.544], [3.633, 0.536, 15.098], [10.201, 1.515, 16.43], [1.771, 7.588, 16.81], [9.14, 8.89, 14.573], [2.04, 3.174, 19.035], [2.883, 5.928, 18.533], [7.28, 8.719, 14.577], [4.893, 0.044, 16.608], [9.325, 3.798, 20.139]]}, "structure_after_r2SCAN": {"cell_angstrom": [10.5, 10.5, 31.0], "elements": "Si O O O O O Si Si Si O O Si O O O O Si O Si O O Si Si O O O Si O O Si O O Si Si O Si O Si O O Si Si Si O O O O O Si O O O O O O O O O Si O O O Si O Si O Si O O O Si O Hf Hf Hf O O O O O O O O O O O O Hf Hf Hf O O Hf Hf Hf O Hf Hf O Hf Hf O O O O O Hf O O O Hf Hf O Hf O O O Hf O Hf O O O O O O O O Hf O O O O O O Hf Hf Hf O Hf O O O O O O O W W O O O O O W O O W O O O O O W O O O O W O O O O W W O", "tags": "11100010111010010101100000010100011110001100100101010010101101101001010122221122211221111112112221212121112211112111221221111222221221212221112211111111111111111111111111111111", "positions_angstrom": [[9.309, 5.907, 11.307], [9.04, 5.112, 9.934], [4.772, 9.858, 10.435], [1.648, 9.165, 5.752], [3.771, 7.743, 5.374], [7.476, 1.032, 6.015], [2.954, 2.444, 12.287], [8.667, 5.42, 8.428], [6.573, 5.407, 11.699], [2.19, 1.043, 12.209], [6.336, 4.06, 10.801], [5.131, 8.196, 6.161], [0.212, 9.926, 12.744], [7.151, 5.95, 8.308], [3.136, 3.356, 7.318], [6.557, 6.876, 10.935], [9.757, 3.975, 6.406], [8.115, 5.338, 12.284], [4.71, 3.02, 7.29], [4.214, 2.557, 11.297], [1.78, 4.37, 9.504], [0.182, 9.459, 6.368], [2.316, 7.725, 6.071], [6.136, 0.165, 8.038], [9.752, 8.157, 6.031], [8.655, 4.036, 7.595], [6.038, 0.501, 6.478], [2.22, 9.319, 11.086], [9.465, 2.635, 5.601], [1.697, 4.819, 11.075], [4.958, 1.707, 6.352], [1.26, 6.576, 5.651], [10.224, 6.617, 6.216], [3.731, 8.768, 11.051], [3.5, 2.697, 13.82], [5.548, 2.707, 10.374], [7.86, 6.406, 19.7], [5.891, 5.716, 7.32], [1.317, 1.88, 8.619], [0.708, 3.971, 7.123], [6.137, 10.407, 9.669], [3.895, 6.322, 12.646], [0.189, 0.71, 8.778], [9.818, 6.382, 7.787], [6.84, 6.891, 14.394], [0.458, 9.828, 7.944], [9.933, 0.17, 5.652], [6.425, 1.333, 10.426], [9.016, 1.282, 6.369], [1.779, 3.492, 11.984], [6.062, 6.858, 6.146], [0.196, 0.399, 10.364], [9.345, 1.273, 7.989], [4.539, 5.926, 8.211], [3.64, 7.574, 10.004], [2.402, 7.455, 7.681], [9.054, 7.517, 11.121], [9.585, 5.311, 5.478], [1.186, -0.056, 11.577], [2.986, 5.691, 11.461], [4.741, 8.423, 7.732], [4.113, 7.941, 12.411], [0.291, 9.159, 14.159], [5.104, 2.772, 8.834], [7.548, 8.163, 11.166], [5.697, 9.625, 5.655], [1.774, 3.389, 8.188], [0.369, 5.612, 11.592], [5.662, 4.224, 6.72], [5.295, 5.506, 12.686], [3.788, 7.325, 8.488], [7.286, 9.299, 10.035], [4.685, 3.973, 25.053], [8.185, 9.225, 25.071], [6.434, 1.308, 23.956], [8.185, 0.193, 23.679], [3.044, 6.94, 21.896], [1.175, 0.7, 20.079], [6.436, 7.931, 25.44], [4.686, 2.72, 23.468], [8.188, 7.974, 23.486], [4.689, 7.22, 19.596], [4.209, 9.792, 20.383], [6.432, 5.12, 25.486], [6.431, -0.126, 25.492], [1.972, 4.651, 16.014], [6.403, 1.403, 21.831], [1.21, 6.364, 21.302], [4.728, 8.145, 21.433], [5.871, 5.464, 20.064], [6.266, 6.674, 21.775], [4.685, 0.192, 23.671], [8.178, 7.857, 21.251], [9.209, 3.987, 18.17], [4.684, 9.227, 25.068], [1.184, 0.194, 23.672], [1.184, 3.974, 25.058], [4.855, 2.788, 21.334], [4.687, 7.972, 23.485], [6.408, 0.076, 19.99], [8.183, 3.972, 25.057], [9.802, 6.595, 21.855], [2.934, -0.123, 25.489], [4.3, 4.543, 20.768], [6.548, 9.179, 21.479], [8.036, 1.064, 19.856], [2.936, 6.563, 23.965], [9.931, 2.681, 25.432], [6.191, -0.042, 17.849], [6.76, 3.819, 20.854], [1.077, 2.546, 21.161], [0.367, 9.468, 19.365], [9.938, 7.933, 25.442], [8.213, 2.43, 21.236], [4.973, 1.664, 19.637], [7.533, 8.737, 19.187], [8.185, 5.448, 23.673], [9.934, 1.311, 23.96], [1.413, 8.007, 14.126], [9.936, 6.564, 23.966], [2.936, 5.121, 25.486], [7.652, 8.196, 16.49], [2.288, 9.532, 18.51], [9.964, 1.661, 21.922], [2.989, 1.821, 21.568], [2.936, 2.681, 25.424], [1.18, 2.721, 23.474], [9.936, -0.124, 25.493], [2.935, 1.31, 23.955], [8.184, 2.721, 23.471], [8.499, 5.734, 17.411], [9.934, 5.121, 25.486], [1.186, 5.446, 23.672], [3.691, 0.724, 17.334], [1.185, 7.971, 23.484], [3.115, 0.728, 19.389], [1.184, 9.228, 25.067], [6.435, 6.563, 23.965], [6.433, 2.679, 25.425], [3.061, 7.675, 18.4], [1.367, 4.48, 21.012], [1.455, 7.547, 19.713], [4.686, 5.446, 23.668], [2.935, 7.933, 25.438], [9.948, 7.999, 18.076], [4.411, 8.591, 17.006], [10.503, 5.927, 14.911], [5.97, 3.484, 16.834], [8.282, 7.469, 18.026], [6.16, 9.676, 15.029], [7.592, 2.94, 17.463], [10.044, 0.137, 17.828], [0.68, -0.349, 15.364], [3.888, 3.281, 16.803], [3.495, 1.916, 15.494], [7.335, 8.845, 12.641], [10.421, 2.805, 17.106], [2.074, 4.231, 17.809], [5.504, 1.773, 15.91], [6.284, 4.421, 15.466], [0.548, 4.985, 18.335], [5.719, 4.732, 18.151], [9.667, 9.076, 20.837], [1.626, 6.396, 15.144], [3.115, 6.022, 14.033], [1.734, 1.84, 15.786], [8.95, 1.153, 15.457], [3.813, 0.216, 14.963], [10.39, 1.074, 16.359], [1.943, 7.236, 16.705], [9.31, 8.529, 14.436], [2.258, 2.746, 18.902], [3.109, 5.51, 18.396], [7.446, 8.456, 14.497], [5.063, -0.324, 16.536], [9.544, 3.394, 20.003]]}, "run_times": ["melt and quench of 2 cells with the learned potential PET-MAD, 64 runs (176 atoms): 2,266 to 5,828 s each on 4 vCPUs (AMD EPYC, Intel Xeon).", "r²SCAN relaxation, 126 runs (176 atoms): 113 to 816 s each on 16 vCPUs (AMD EPYC, Intel Xeon).", "HSE06 single point, 4 runs (176 atoms): 574 to 992 s each on 16 vCPUs (AMD EPYC, Intel Xeon).", "r²SCAN relaxation (176 atoms): 554 s on 16 vCPUs (AMD EPYC)."]}